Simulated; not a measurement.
{"formula": "CuInSb2Se5", "space_group": "Cmc2_1", "property": "band gap", "method": {"name": "HSE06, without phonons or spin–orbit coupling, but for the values that name the coupling", "program": "dft", "known_error": "In our tests on 80 compounds of Cu or Ag, HSE06 missed the measured gap by 0.35 eV on average, and was usually too narrow."}, "notes": ["The change that spin–orbit coupling makes to the gap is from HSE06 made self-consistent with it.", "Coordinates of k are in the reciprocal axes of the conventional cell."], "values": {"band_gap_eV": 1.0, "gap_type": "direct", "valence_top_at": "Γ", "conduction_bottom_at": "Γ", "least_direct_gap_eV": 1.0, "band_gap_with_spin_orbit_eV": 0.95, "least_direct_gap_with_spin_orbit_eV": 0.95}, "structure": {"cell": {"a": 3.905, "b": 18.358, "c": 12.484}, "sites": [["Cu", "4a", 0, 0.0682, 0], ["In", "4a", 0, 0.2767, 0.4421], ["Sb", "4a", 0, 0.3981, 0.207], ["Sb", "4a", 0, 0.4061, 0.8025], ["Se", "4a", 0, 0.0051, 0.167], ["Se", "4a", 0, 0.1306, 0.4464], ["Se", "4a", 0, 0.189, 0.0748], ["Se", "4a", 0, 0.2082, 0.7778], ["Se", "4a", 0, 0.4622, 0.3993]], "relaxed_in": "r²SCAN+rVV10", "starting_structure": "a calculated one from the Alexandria database"}, "ground_state": {"method": "r²SCAN+rVV10", "program": "dft", "energy_above_hull_meV_per_atom": 62, "band_gap_eV": 0.45, "band_gap_with_spin_orbit_eV": 0.42, "magnetic_order": "none"}, "notes_on_the_results": {"notes": ["The valence bands are as high at the zone-boundary point k = (0, 1, 0), to within 0.01 eV."]}, "run_times": {"this_property": ["HSE06 single point with band energies (18 atoms, 60 k-points, bands at 5 k-points): 2.0 min on 32 vCPUs (Intel Xeon).", "HSE06 single point with band energies (18 atoms, 10 k-points, bands at 1 k-point): 47 s on 16 vCPUs (Intel Xeon).", "HSE06+SOC single point with band energies (18 atoms, 10 k-points, bands at 1 k-point): 4.2 min on 32 vCPUs (Intel Xeon).", "Together these used 3.5 vCPU-hours."]}}